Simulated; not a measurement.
{"formula": "Cs5CuPoO2", "space_group": "P4/mmm", "property": "refractive index and optical absorption", "method": {"name": "r²SCAN+rVV10 by independent particles, moved to HSE06's gap, without excitons, local fields, phonons or spin–orbit coupling", "program": "dft", "known_error": "In our tests on 54 crystals with direct gaps over 1.2 eV, it missed the refractive index measured below the gap by 3% on average, while Abbe numbers were about a quarter too high, and absorption near the edge was often only half the measured."}, "notes": ["The onsets share the error of HSE06's gap. In our tests on 80 compounds of Cu or Ag, HSE06 missed the measured gap by 0.35 eV on average, and was usually too narrow.", "The remaining notes are on the crystal's structure and ground state.", "Nearly all the compounds of Po from which the hull is built are copies of like elements' compounds, so a missing competing phase is likelier than usual.", "r²SCAN+rVV10 puts Cu's and Ag's filled d levels too high, so such a compound's gap is typically 0.6 to 1.1 eV too narrow, and can close."], "caution": "Some of these results are doubtful; see the notes after them.", "structure": {"cell": {"a": 5.944, "c": 9.496}, "sites": [["Cs", "1a", 0, 0, 0], ["Cs", "4i", 0, 0.5, 0.278], ["Cu", "1b", 0, 0, 0.5], ["Po", "1c", 0.5, 0.5, 0], ["O", "2g", 0, 0, 0.3122]], "relaxed_in": "r²SCAN+rVV10", "starting_structure": "a guess, made by putting other elements into another crystal's structure, with its cell estimated from like compounds, by learned potentials and a fit to DFT's volumes"}, "values": {"refractive_index_at_long_wavelengths": 1.92, "electronic_permittivity": 3.67, "refractive_index_at_589_nm": 2.01, "refractive_index_at_589_nm_by_polarisation": {"across c": 1.99, "along c": 2.06}, "birefringence_at_long_wavelengths": 0.036, "birefringence_at_589_nm": 0.064, "abbe_number": null, "onset_of_direct_absorption_at_1_per_μm_eV": 3.18, "onset_above_band_gap_eV": 1.38, "onset_of_direct_absorption_at_10_per_μm_eV": 3.61, "direct_absorption_at_589_nm_per_μm": 0.013, "efficiency_of_an_ideal_solar_cell_0.5_μm_thick_by_direct_absorption_percent": 4.2}, "ground_state": {"method": "r²SCAN+rVV10", "program": "dft", "energy_above_hull_meV_per_atom": 0, "magnetic_order": "none"}, "notes_on_the_results": {"notes": ["Every transition is moved up by 1.14 eV, which makes the least direct gap 1.82 eV, as in HSE06. That is also its band gap, to within 0.02 eV.", "The transition across r²SCAN+rVV10's least direct gap, at Γ, is forbidden or nearly so: its Kane energy 2|p|²/m is under 0.01 eV. The first transition at that point whose mean Kane energy is 1 eV or more lies 1.77 eV higher.", "Direct absorption that is under 1 per μm, but can still matter in a thick piece, begins at the least direct gap of 1.82 eV.", "Some polarisation reaches 1 per μm at 2.43 eV, but from 2.64 to 3.14 eV none does, and only at 3.23 eV do they all. By axis, it is first reached at 3.15 eV across c and 2.43 eV along c. In between, the strongest absorption falls back to 0.02 per μm, at 2.95 eV.", "Up to 9 eV, the mean ε₂, smoothed by 0.1 eV, has peaks of 3.6 at 3.9 eV, 4.9 at 5.2 eV and 2.8 at 8.0 eV.", "Light of 589 nm lies above the direct gap, so the index there is the real part of a complex one, which we haven't tested and which can change fast with the wavelength. The mean index rises by 0.0735 from 656 to 486 nm, for an Abbe number of 13.8, which doesn't count, since the crystal absorbs at or near those wavelengths.", "Sunlight (AM1.5G) offers 19.5 mA/cm² above the band gap of 1.80 eV, of which a film 500 nm thick on a mirror, with no reflection at its front, absorbs 3.1. With only the radiative loss of a perfect absorber with that gap, a film's efficiency would be 4.2%. That is as uncertain as the absorption near the edge.", "The shift exceeds the gap that it corrects, so the strength of the absorption near the edge is uncertain. If p, d or f levels of Po form a band edge, spin–orbit coupling mixes them, which can brighten a weak or forbidden transition, though not one that parity forbids, and can shrink the spread between polarisations.", "A weaker band lies below the main absorption, and the onset at 1 per μm may be either's."]}, "run_times": {"this_property": ["HSE06 single point with band energies (9 atoms, 75 k-points, bands at 5 k-points): 34 s on 16 vCPUs (Intel Xeon).", "r²SCAN+rVV10 single point with independent-particle optics, 2 runs (9 atoms, 100 k-points): 76 s (1 k-point for the optics, 16 empty bands) and 6.9 min (57 empty bands, k·p interpolation between the k-points) on 4 vCPUs (Intel Xeon).", "Together these used 42 vCPU-minutes."]}}